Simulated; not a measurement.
{"formula": "KSr2AtO6", "space_group": "R-3", "property": "refractive index and optical absorption", "method": {"name": "r²SCAN by independent particles, moved to HSE06's gap, without excitons, local fields, phonons or spin–orbit coupling", "program": "dft", "known_error": "In our tests on 54 crystals with direct gaps over 1.2 eV, it missed the refractive index measured below the gap by 3% on average, while Abbe numbers were about a quarter too high, and absorption near the edge was often only half the measured."}, "notes": ["If p, d or f levels of At form a band edge, spin–orbit coupling mixes them, which can brighten a weak or forbidden transition, though not one that parity forbids, and can shrink the spread between polarisations.", "The onsets share the error of HSE06's gap. In our tests on 150 semiconductors to which it gave 1 to 4 eV, HSE06 missed the measured gap by 0.3 eV on average, and was up to about 1 eV too narrow in ionic ones.", "The remaining notes are on the crystal's structure and ground state.", "Nearly all the compounds of At from which the hull is built are copies of like elements' compounds, so a missing competing phase is likelier than usual.", "Spin–orbit coupling, left out unless a result names it, is strong in At. In our r²SCAN tests it raised four astatides' formation energies by 0.2 eV per At atom, lowered KAtF₄'s by as much, and narrowed the astatides' gaps by up to 0.9 eV.", "The gap in r²SCAN is typically 20 to 30% too narrow, by our tests."], "values": {"refractive_index_at_long_wavelengths": 1.83, "electronic_permittivity": 3.36, "refractive_index_at_589_nm": 1.88, "refractive_index_at_589_nm_by_polarisation": {"across c": 1.87, "along c": 1.89}, "birefringence_at_long_wavelengths": 0.014, "birefringence_at_589_nm": 0.017, "abbe_number": 24, "onset_of_direct_absorption_at_1_per_μm_eV": 3.63, "onset_above_band_gap_eV": 0.54, "onset_of_direct_absorption_at_10_per_μm_eV": 4.23, "direct_absorption_at_589_nm_per_μm": 0, "efficiency_of_an_ideal_solar_cell_0.5_μm_thick_by_direct_absorption_percent": 0.7}, "structure": {"cell": {"a": 6.274, "c": 14.592}, "sites": [["K", "3a", 0, 0, 0], ["Sr", "6c", 0, 0, 0.2679], ["At", "3b", 0, 0, 0.5], ["O", "18f", 0.0226, 0.2668, 0.5807]], "relaxed_in": "r²SCAN", "starting_structure": "a guess, made by putting other elements into another crystal's structure, with its cell estimated from like compounds, by learned potentials and a fit to DFT's volumes"}, "ground_state": {"method": "r²SCAN", "program": "dft", "energy_above_hull_meV_per_atom": 0, "magnetic_order": "none"}, "notes_on_the_results": {"notes": ["Every transition is moved up by 1.16 eV, which makes the least direct gap 3.49 eV, as in HSE06. The band gap in HSE06 is 3.09 eV, and without phonons nothing is absorbed between the two.", "The transition across r²SCAN's least direct gap, at Γ, is forbidden or nearly so: its Kane energy 2|p|²/m is under 0.01 eV. The first transition at that point whose mean Kane energy is 1 eV or more lies 0.41 eV higher.", "Some polarisation reaches 1 per μm at 3.60 eV, and at 3.71 eV all of them do, a spread of 0.12 eV. By axis, it is first reached at 3.60 eV across c and 3.71 eV along c.", "Up to 10 eV, the mean ε₂, smoothed by 0.1 eV, has peaks of 3.2 at 4.5 eV, 10 at 8.5 eV and 5.3 at 9.7 eV.", "Sunlight (AM1.5G) offers 1.4 mA/cm² above the band gap of 3.09 eV, of which a film 500 nm thick on a mirror, with no reflection at its front, absorbs 0.3 by direct transitions. With only the radiative loss of a perfect absorber with that gap, a film's efficiency would be 0.7%. With so indirect a gap a real film also absorbs with a phonon's help, as silicon does, and could be far more efficient.", "Spin–orbit coupling, which is left out, widens the band gap by 0.05 eV, but hardly changes the least direct one."]}, "run_times": {"this_property": ["HSE06 single point (10 atoms, 4×4×4 k-mesh): 14 s on 16 vCPUs (Intel Xeon).", "r²SCAN single point with independent-particle optics, 2 runs (10 atoms, 98 k-points): 7 s (1 k-point for the optics, 26 empty bands) and 3.7 min (45 empty bands, k·p interpolation between the k-points) on 4 vCPUs.", "Together these used 19 vCPU-minutes."]}}